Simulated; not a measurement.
{"formula": "Sr5Au5Zn2", "space_group": "C2/m", "property": "relaxed structure and formation energy", "method": {"name": "r²SCAN", "program": "dft", "known_error": "On alloys and other crystals with few anions or none in our tests, it missed measured formation enthalpies by 0.05 eV per atom and volumes by 1.5% on average. Its competing phases and elements may have used any of our builds. Put on one zero, their energies agreed within 0.13 meV per atom in nine of ten, but about one magnetic run in fifty ended in another state."}, "notes": ["A learned potential took the relaxation's first steps, and DFT finished it. No distortion of lower symmetry was looked for, except any that an order of spins or orbitals brings, so the crystal may be unstable against one.", "The values with spin–orbit coupling rest on a further run, with no atom moved. All the others leave it out.", "The hull is built from a list of measured and predicted phases of these elements, in the same method. Most of those were relaxed by a learned potential and then loosely by DFT, which in a few left the potential's cell as it was.", "In our tests the cohesive energies of 22 transition metals missed by 0.4 eV per atom on average, and a compound carries its elements' errors in proportion.", "The states at the Fermi level are averaged over about 0.1 eV.", "A label such as Sr1 counts that element's sites, in the structure's order.", "The formation energy is relative to fcc Sr (ferromagnetic in r²SCAN, unlike the real metal; the moments lower that metal by about 8 meV per Sr atom), fcc Au and hcp Zn.", "Our list of phases has no other structure of this formula, so none was compared."], "structure": {"cell": {"a": 16.13, "b": 4.368, "c": 12.268, "beta": 130.63}, "sites": [["Sr", "2a", 0, 0, 0], ["Sr", "4i", 0.1026, 0, 0.4185], ["Sr", "4i", 0.1991, 0, 0.8252], ["Au", "2d", 0, 0.5, 0.5], ["Au", "4i", 0.2585, 0, 0.328], ["Au", "4i", 0.4427, 0, 0.1487], ["Zn", "4i", 0.3527, 0, 0.7373]], "relaxed_in": "r²SCAN", "before_relaxation": {"source": "a calculated one from the Alexandria database", "space_group": "C2/m", "cell": {"a": 16.409, "b": 4.348, "c": 12.485, "beta": 130.74}, "sites": [["Sr", "2a", 0, 0, 0], ["Sr", "4i", 0.1025, 0, 0.4173], ["Sr", "4i", 0.1994, 0, 0.8259], ["Au", "2d", 0, 0.5, 0.5], ["Au", "4i", 0.2618, 0, 0.3302], ["Au", "4i", 0.4407, 0, 0.1462], ["Zn", "4i", 0.3545, 0, 0.7402]]}}, "values": {"formation_energy_eV_per_atom": -0.666, "energy_above_hull_meV_per_atom": 54, "cohesive_energy_eV_per_atom": 3.08, "band_gap_eV": 0.0, "states_at_fermi_level_per_eV_per_atom": 0.49, "unenhanced_sommerfeld_coefficient_mJ_per_K2_per_mol_of_atoms": 1.16, "density_g_per_cm3": 7.87, "volume_Å3_per_atom": 27.33, "magnetic_order": "none", "formation_energy_with_spin_orbit_eV_per_atom": -0.67, "band_gap_with_spin_orbit_eV": 0.0, "states_at_fermi_level_with_spin_orbit_per_eV_per_atom": 0.49, "dimensions_of_bonding": 3, "is_polar": false, "nearest_neighbours_Å": {"Au–Zn": 2.6, "Au–Au": 2.99, "Sr–Au": 3.22, "Sr–Zn": 3.28}, "neighbours": {"Sr1": "4 Zn at 3.29 Å and 6 Au (4 at 3.34 and 2 at 3.42 Å)", "Sr2": "7 Au at 3.22 to 3.36 Å, 3 Zn (2 at 3.28 and 1 at 3.32 Å) and 1 Sr at 3.70 Å", "Sr3": "7 Au (5 at 3.23 to 3.32 and 2 at 3.78 Å), 1 Zn at 3.28 Å and 4 Sr (1 at 3.70, 2 at 4.08 and 1 at 4.15 Å)", "Au1": "2 Au at 2.99 Å and 8 Sr (4 at 3.27 and 4 at 3.78 Å) [2 more Au at 3.77 Å]", "Au2": "2 Zn at 2.60 Å (114° apart), 1 Au at 2.99 Å and 6 Sr at 3.22 to 3.42 Å", "Au3": "1 Zn at 2.61 Å and 7 Sr at 3.30 to 3.36 Å", "Zn": "3 Au (2 at 2.60 and 1 at 2.61 Å) and 6 Sr (3 at 3.28, 2 at 3.29 and 1 at 3.32 Å)"}, "lowest_mixture_of_other_formulas": [{"formula": "SrAu", "space_group": "P2_1/m", "share_of_atoms": 0.5, "formation_energy_eV_per_atom": -0.822, "structure_is_from": "the Materials Project"}, {"formula": "SrAuZn", "space_group": "P-6m2", "share_of_atoms": 0.5, "formation_energy_eV_per_atom": -0.617, "structure_is_from": "Alexandria"}], "energy_above_that_mixture_meV_per_atom": 54}, "notes_on_the_results": {"notes": ["No lower state came from starting with parallel or opposed spins."]}, "run_times": {"relaxation_and_ground_state": ["The learned potential PET-MAD, first guess at the structure, which DFT may not use (12 atoms): 13 s on 4 vCPUs (AMD EPYC).", "r²SCAN single point, 2 runs (12 atoms): 13 s (108 k-points, light settings) and 27 s (36 k-points, spin-polarised) on 4 vCPUs.", "r²SCAN single point, 9 runs (12 atoms): from 15 s to 33 s (both of those: 108 k-points, spin-polarised, light settings) on 16 vCPUs (Intel Xeon), summing to 3.2 min.", "r²SCAN relaxation (12 atoms, 120 k-points, 4 steps): 9 s on 16 vCPUs (AMD EPYC).", "r²SCAN single point with band energies (12 atoms, 160 k-points, bands at 180 k-points): 11 s on 16 vCPUs (AMD EPYC).", "r²SCAN single point with density of states (12 atoms, 81 k-points, 648-point k-mesh for the density of states): 8 s on 16 vCPUs (AMD EPYC).", "r²SCAN+SOC single point with density of states (12 atoms, 81 k-points, 648-point k-mesh for the density of states): 87 s on 16 vCPUs (Intel Xeon).", "Together these used 85 vCPU-minutes."]}}